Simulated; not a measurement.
{"formula": "K3SbS4", "space_group": "Cmc2_1", "property": "relaxed structure and ground state", "method": {"name": "vdW-DF-cx", "program": "VASP 6.6.1", "in_general": "The crystal is relaxed with density functional theory in VASP, a plane-wave PAW code, using vdW-DF-cx, a nonlocal van der Waals functional, with spin. DFT starts from a learned potential's guess (PET-MAD or PET-OMat) where that lies near the starting structure, and from the starting structure too where the guess goes far. A few collinear magnetic orders are tried wherever a moment survives, and the relaxation keeps the starting symmetry unless such an order lowers it. All this is at 0 K, for perfectly ordered crystals, without zero-point energy, spin–orbit coupling or a Hubbard U. VASP gives the energies, forces and stresses, and our own optimiser moves the atoms and the cell, with the stress corrected for the finite cutoff."}, "structure": {"cell": {"a": 10.596, "b": 11.231, "c": 7.658}, "sites": [["K", "4a", 0, 0.2068, 0], ["K", "8b", 0.2262, 0.4727, 0.0118], ["Sb", "4a", 0, 0.2548, 0.5007], ["S", "4a", 0, 0.0694, 0.3516], ["S", "4a", 0, 0.4132, 0.2959], ["S", "8b", 0.1819, 0.2687, 0.6789]], "relaxed_in": "vdW-DF-cx", "starting_structure": "a measured one from the Crystallography Open Database", "before_relaxation": {"space_group": "Cmc2_1", "cell": {"a": 10.712, "b": 11.289, "c": 7.705}, "sites": [["K", "4a", 0, 0.2007, 0], ["K", "8b", 0.2232, 0.4699, 0.0078], ["Sb", "4a", 0, 0.2547, 0.4996], ["S", "4a", 0, 0.071, 0.3553], ["S", "4a", 0, 0.4091, 0.2957], ["S", "8b", 0.1778, 0.2692, 0.6748]]}}, "values": {"volume_Å3_per_atom": 28.48, "density_g_per_cm3": 2.68, "formation_energy_eV_per_atom": -0.947, "band_gap_eV": 2.16, "least_direct_gap_eV": 2.16, "magnetic_order": "none"}, "measured": ["Measured at an unlisted temperature: a = 10.712 Å, b = 11.289 Å and c = 7.705 Å (Bensch and Dürichen, Zeitschrift für Kristallographie - New Crystal Structures 212, 95, 1997; COD 8103946). The relaxed volume is 2.2% smaller. In the measured cell, the relaxed fractional coordinates put every atom within 0.07 Å of its measured place."], "notes_on_the_results": {"notes": ["Relaxed K₃SbS₄: space group Cmc2_1, 16 atoms in the primitive cell, 28.48 Å³ per atom, 2.68 g/cm³", "Neighbours: K1 has 7 S at 3.10 to 3.65 Å. K2 has 6 S at 3.15 to 3.46 Å [1 more S at 4.05 Å]. Sb has 4 S (3 at 2.37 and 1 at 2.38 Å) [SbS₄ tetrahedron]. S1 has 1 Sb at 2.38 Å and 4 K (1 at 3.10, 2 at 3.19 and 1 at 3.30 Å). S2 has 1 Sb at 2.37 Å and 5 K (2 at 3.18, 1 at 3.24 and 2 at 3.30 Å). S3 has 1 Sb at 2.37 Å and 5 K at 3.15 to 3.65 Å. The shortest K–K distance is 3.83 Å and K–Sb 3.86 Å.", "Formation energy: −0.947 eV per atom, from bcc K (space group Im-3m), rhombohedral Sb (space group R-3m) and orthorhombic S₈ (space group Fddd).", "Magnetism: no moments survive from a start with parallel spins.", "Band gap (vdW-DF-cx): 2.16 eV, direct, at Γ."]}, "run_times": {"this_calculation": ["VASP, vdW-DF-cx single point, 2 runs (16 atoms): 2.1 min (48 k-points) and 2.7 min (16 k-points, spin-polarised, light settings) on 32 vCPUs.", "The learned potential PET-OMat, finite-difference Hessian to precondition DFT's relaxation (16 atoms): 9 s on 4 vCPUs (Intel Xeon).", "VASP, vdW-DF-cx relaxation (16 atoms, 16 k-points, 5 steps): 3.6 min on 32 vCPUs (Intel Xeon).", "VASP, vdW-DF-cx single point with band energies (16 atoms, 3×3×3 k-mesh, bands at 37 k-points): 3.3 min on 32 vCPUs (AMD EPYC).", "Together these used 6.3 vCPU-hours."]}}